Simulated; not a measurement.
{"formula": "Sc2TeSe2", "space_group": "Immm", "property": "refractive index and optical absorption", "method": {"name": "r²SCAN+rVV10 by independent particles, moved to HSE06's gap, without excitons, local fields, phonons or spin–orbit coupling", "program": "dft", "known_error": "In our tests on 54 crystals with direct gaps over 1.2 eV, it missed the refractive index measured below the gap by 3% on average, while Abbe numbers were about a quarter too high, and absorption near the edge was often only half the measured."}, "notes": ["If p, d or f levels of Te form a band edge, spin–orbit coupling mixes them, which can brighten a weak or forbidden transition, though not one that parity forbids.", "The onsets share the error of HSE06's gap. In our tests on 150 semiconductors to which it gave 1 to 4 eV, HSE06 missed the measured gap by 0.3 eV on average, and was up to about 1 eV too narrow in ionic ones.", "Coordinates of k are in the reciprocal axes of the conventional cell.", "The remaining notes are on the crystal's structure and ground state.", "Without spin–orbit coupling, a narrow gap in r²SCAN+rVV10 of a compound of Sb, Te, Hg or Tl can be too wide as well as too narrow.", "With spin–orbit coupling a gap in r²SCAN+rVV10 is usually too narrow, so it needn't be nearer the real one than the gap without."], "caution": "Some of these results are doubtful; see the notes after them.", "structure": {"cell": {"a": 3.96, "b": 5.354, "c": 12.523}, "sites": [["Sc", "4i", 0, 0, 0.1687], ["Te", "2b", 0, 0.5, 0.5], ["Se", "4j", 0.5, 0, 0.3143]], "relaxed_in": "r²SCAN+rVV10", "starting_structure": "a calculated one, made by putting other elements into a structure from the Materials Project or the Crystallography Open Database and relaxing it with the learned potential PET-OMat"}, "values": {"refractive_index_at_long_wavelengths": 2.99, "electronic_permittivity": 8.95, "refractive_index_at_589_nm": 3.92, "refractive_index_at_589_nm_by_polarisation": {"along a": 4.19, "along b": 3.44, "along c": 4.1}, "birefringence_at_long_wavelengths": 0.283, "birefringence_at_589_nm": 0.755, "abbe_number": null, "onset_of_direct_absorption_at_1_per_μm_eV": 2.07, "onset_above_band_gap_eV": 0.74, "onset_of_direct_absorption_at_10_per_μm_eV": 2.26, "direct_absorption_at_589_nm_per_μm": 2.0, "efficiency_of_an_ideal_solar_cell_0.5_μm_thick_by_direct_absorption_percent": 12.0}, "ground_state": {"method": "r²SCAN+rVV10", "program": "dft", "energy_above_hull_meV_per_atom": 33, "magnetic_order": "none"}, "notes_on_the_results": {"notes": ["Every transition is moved up by 0.56 eV, which makes the least direct gap 2.06 eV, as in HSE06. The band gap in HSE06 is 1.33 eV, and without phonons nothing is absorbed between the two.", "The transition across r²SCAN+rVV10's least direct gap, at the zone-boundary point k = (0, 0.5, 0.5), is weak: its Kane energy 2|p|²/m is 0.77 eV, as a mean over polarisations (0.00 along a, 0.17 along b and 2.1 along c). The first transition at that point whose mean Kane energy is 1 eV or more lies 0.60 eV higher.", "The polarisations' onsets lie close together: their spread, from where one reaches 1 per μm to where all do, is 0.07 eV.", "Up to 9 eV, the mean ε₂, smoothed, has peaks of 13 at 2.8 eV and 5.6 at 7.5 eV.", "Light of 589 nm lies above the direct gap, so the index there is the real part of a complex one, which we haven't tested and which can change fast with the wavelength. The mean index rises by 0.5886 from 656 to 486 nm, for an Abbe number of 5.0, which doesn't count, since the crystal absorbs at or near those wavelengths.", "Sunlight (AM1.5G) offers 35.2 mA/cm² above the band gap of 1.33 eV, of which a film 500 nm thick on a mirror, with no reflection at its front, absorbs 12.9. With only the radiative loss of a perfect absorber with that gap, a film's efficiency would be 12.0%. That counts only direct absorption. With so indirect a gap a real film also absorbs with a phonon's help, as silicon does, and could be far more efficient.", "Spin–orbit coupling, which is left out, narrows the least direct gap by 0.12 eV, and may move the onsets by as much."]}, "run_times": {"this_property": ["HSE06 single point with band energies (5 atoms, 135 k-points, bands at 8 k-points): 44 s on 16 vCPUs (AMD EPYC 9R45).", "r²SCAN+rVV10 single point with independent-particle optics, 2 runs (5 atoms, 240 k-points): 13 s (1 k-point for the optics, 19 empty bands) and 6.1 min (35 empty bands) on 4 vCPUs.", "Together these used 37 vCPU-minutes."]}}